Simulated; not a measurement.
{"formula": "ZrS2", "space_group": "Fd-3m", "property": "refractive index and optical absorption", "method": {"name": "r²SCAN by independent particles, moved to HSE06's gap, without excitons, local fields, phonons or spin–orbit coupling", "program": "dft", "known_error": "In our tests on 54 crystals with direct gaps over 1.2 eV, it missed the refractive index measured below the gap by 3% on average, while Abbe numbers were about a quarter too high, and absorption near the edge was often only half the measured."}, "notes": ["The onsets share the error of HSE06's gap. In our tests on 150 semiconductors to which it gave 1 to 4 eV, HSE06 missed the measured gap by 0.3 eV on average, and was up to about 1 eV too narrow in ionic ones."], "caution": "Some of these results are doubtful; see the notes after them.", "values": {"refractive_index_at_long_wavelengths": 2.84, "electronic_permittivity": 8.06, "refractive_index_at_589_nm": 3.37, "abbe_number": null, "onset_of_direct_absorption_at_1_per_μm_eV": 1.39, "onset_above_band_gap_eV": 0.14, "onset_of_direct_absorption_at_10_per_μm_eV": 2.37, "direct_absorption_at_589_nm_per_μm": 3.4, "efficiency_of_an_ideal_solar_cell_0.5_μm_thick_by_direct_absorption_percent": 27.4}, "measured": ["Measured on ZrS2 (P-3m1): electronic permittivity 9.23 (in the basal plane, infrared reflectivity).", "Measured on ZrS2 (CdI2 type, P-3m1): electronic permittivity 9.23 (in the basal plane, 298 K, infrared reflectance).", "Measured on ZrS2 (P-3m1): refractive index 1.74 (along c).", "Measured on ZrS2 (P-3m1): refractive index 3.14 (at 589 nm, middle principal value)."], "structure": {"origin_choice": 2, "cell": {"a": 10.471}, "sites": [["Zr", "16c", 0, 0, 0], ["S", "32e", 0.2455, 0.2455, 0.2455]], "relaxed_in": "r²SCAN", "starting_structure": "a calculated one from the Alexandria database"}, "ground_state": {"method": "r²SCAN", "program": "dft", "energy_above_hull_meV_per_atom": 8, "magnetic_order": "none"}, "notes_on_the_results": {"notes": ["Every transition is moved up by 0.46 eV, which makes the least direct gap 1.25 eV, as in HSE06. That is also its band gap.", "The transition across r²SCAN's least direct gap, at Γ, is weak: its Kane energy 2|p|²/m is 0.32 eV, as a mean over polarisations. Several states lie at each end, and the Kane energy is summed over those at one end. The first transition at that point whose mean Kane energy is 1 eV or more lies 1.09 eV higher.", "Up to 8 eV, the mean ε₂, smoothed by 0.1 eV, has peaks of 13 at 3.0 eV and 11 at 6.1 eV.", "Light of 589 nm lies above the direct gap, so the index there is the real part of a complex one, which we haven't tested and which can change fast with the wavelength. The index rises by 0.5366 from 656 to 486 nm, for an Abbe number of 4.4, which doesn't count, since the crystal absorbs at or near those wavelengths.", "Sunlight (AM1.5G) offers 37.5 mA/cm² above the band gap of 1.25 eV, of which a film 500 nm thick on a mirror, with no reflection at its front, absorbs 31.3. With only the radiative loss of a perfect absorber with that gap, a film's efficiency would be 27.4%.", "The remaining notes are on the crystal's structure and ground state.", "The crystal lies 8 meV per atom above another structure of this formula, one from the Materials Project in space group P-3m1.", "At its size, the gap in r²SCAN is typically 20 to 40% too narrow, by our tests, and can be under half the real one."]}, "run_times": {"this_property": ["HSE06 single point (12 atoms, 4×4×4 k-mesh): 13 s on 16 vCPUs (AMD EPYC).", "r²SCAN single point with independent-particle optics (12 atoms, 5×5×5 k-mesh, 122 bands, k·p interpolation between the k-points): 37 s on 4 vCPUs (AMD EPYC).", "r²SCAN single point with independent-particle optics (12 atoms, 5×5×5 k-mesh, 1 k-point for the optics, 39 empty bands): 13 s on 4 vCPUs (AMD EPYC).", "Together these used 6.8 vCPU-minutes."]}}